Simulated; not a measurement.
{"formula": "Tl2Fe(CO3)2", "space_group": "C2/m", "property": "orbital make-up of the electronic states", "method": {"name": "r²SCAN+U+rVV10 (U = 2.5 eV on Fe), with Löwdin's projections of the states", "program": "our DFT code", "known_error": "In our tests on eleven compounds of Cr to Ni, VASP's U, which acts on other orbitals than our DFT code's, gave the d states 1 to 9 points more of the valence edge, in one made the lowest empty state another band's, and moved the d states' centre up by up to 0.4 eV and the anion's p down by up to 0.6 in the five where those were compared, while another choice of orbitals often changes a share by 10 to 60% of itself."}, "notes": ["Our DFT code projects the states on free atoms' orbitals, made orthogonal by Löwdin's method, and our own script averages over energy, so counts and shares are approximate.", "A shell's centre is the mean energy of the middle 80% of its filled states, over all its element's atoms, and its marks are the means around their 10% and 90% points. Its count includes its share of the bonds, so a formally empty shell has one too.", "What a shell has below the lowest energy that is counted, as in the 2s bands of N, O and F, is left out, so its count can be short.", "Energies are from the valence-band top, and states are counted down to −12 eV, or −17 for Tl 6s. A shell may have gaps between its marks, so its centre is a mean and needn't be a level. Weight in a distant band can pull a mark far out, and the centre too.", "The U lowers the filled states of the shell that it acts on and raises the empty ones, so these figures depend on its size.", "The shares of the highest filled and the lowest empty state are means over any states that are degenerate with them. Those within 0.3 eV can differ, since a flatter band nearby can outweigh that state.", "The rest of the states lies in shells that aren't named, such as most elements' outer s, or in no orbital, as between the atoms. Most metals' empty p shells aren't projected on, so their neighbours' counts and shares take in part of that weight.", "These states are calculated without spin–orbit coupling, which would split Tl 6p.", "The remaining notes are on the crystal's structure and ground state.", "In our tests on oxides, the gap in r²SCAN with a U missed measured ones by 0.5 eV on average, and was about as often too wide as too narrow.", "With spin–orbit coupling a gap in r²SCAN+U+rVV10 is usually too narrow, so it needn't be nearer the real one than the gap without.", "r²SCAN+U+rVV10 can choose the wrong magnetic order, or give one to a crystal that really has none.", "With a U, an order of the d orbitals can distort a crystal far more than it really does."], "caution": "The crystal's structure or ground state is in some doubt; see the notes after the results.", "structure": {"cell": {"a": 9.009, "b": 5.204, "c": 7.052, "beta": 116.11}, "sites": [["Tl", "4i", 0.2122, 0, 0.6344], ["Fe", "2a", 0, 0, 0], ["C", "4i", 0.3937, 0, 0.1895], ["O", "4i", 0.2531, 0, 0.1973], ["O", "8j", 0.034, 0.2855, 0.8057]], "relaxed_in": "r²SCAN+U+rVV10 (U = 2.5 eV on Fe)", "starting_structure": "a calculated one from the Alexandria database"}, "values": {"filled_shells": {"Tl 6s": {"electrons_per_atom": 1.8, "centre_eV": -4.12, "lower_mark_eV": -6.8, "upper_mark_eV": -1.7}, "Tl 6p": {"electrons_per_atom": 0.7, "centre_eV": -4.84, "lower_mark_eV": -9.3, "upper_mark_eV": -2.2}, "Fe 3d": {"electrons_per_atom": 6.2, "centre_eV": -3.41, "lower_mark_eV": -6.5, "upper_mark_eV": -0.5}, "C 2p": {"electrons_per_atom": 1.4, "centre_eV": -7.69, "lower_mark_eV": -8.4, "upper_mark_eV": -5.9}, "O 2p": {"electrons_per_atom": 4.8, "centre_eV": -4.77, "lower_mark_eV": -8.9, "upper_mark_eV": -1.8}}, "shares_within_0.3_eV_of_the_valence_band_top_percent": {"Fe 3d": 89, "O 2p": 8, "C 2p": 1, "Tl 6p": 1, "Tl 6s": 1, "the rest": 1}, "shares_within_0.3_eV_of_the_conduction_band_bottom_percent": {"Tl 6p": 73, "O 2p": 8, "C 2p": 6, "Tl 6s": 3, "Fe 3d": 2, "the rest": 9}, "shares_of_the_highest_filled_state_percent": {"Fe 3d": 83, "O 2p": 14, "Tl 6s": 2, "the rest": 1}, "shares_of_the_lowest_empty_state_percent": {"Tl 6p": 78, "O 2p": 7, "C 2p": 6, "Fe 3d": 1, "the rest": 9}}, "ground_state": {"method": "r²SCAN+U+rVV10", "program": "our DFT code", "energy_above_hull_meV_per_atom": 20, "magnetic_order": "antiferromagnetic"}, "notes_on_the_results": {"notes": ["The remaining notes are on the crystal's structure and ground state.", "The crystal's relaxation began in space group R-3m with 11 atoms in the primitive cell, and didn't keep that symmetry.", "The electrons with a U may settle in several states, and this is the lowest that a search found in this cell."]}, "run_times": {"this_property": ["Our DFT code, r²SCAN+U+rVV10 single point with density of states (22 atoms, 60 k-points, 693-point k-mesh for the density of states, spin-polarised): 4.1 min on 16 vCPUs (Intel Xeon)."]}}